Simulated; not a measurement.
{"formula": "LuFe2", "space_group": "P6_3/mmc", "property": "magnetic moments under pressure", "method": {"name": "r²SCAN, from cells of slightly less and more volume with the shape and atoms relaxed, at 0 K", "program": "dft", "known_error": "In our tests of r²SCAN on three strongly magnetic metals, the net moment's fall with pressure was within 12% of the measured one in two of them, but three times too small in YFe₂, and in 29 crystals whose d ln m/d ln V was 1 or more, another meta-GGA found no magnetic order in half, and typically differed by a factor of two in the rest."}, "notes": ["The remaining notes are on the crystal's structure and ground state.", "r²SCAN puts the magnetic metals Cr, Fe and Co too low in energy beside many of their compounds, so one that has been made can seem unstable, most of all where that element is among its competing phases.", "r²SCAN can give a metal moments that are too large, or that the real one lacks, and can choose the wrong order."], "caution": "The crystal's structure or ground state is in some doubt; see the notes after the results.", "structure": {"cell": {"a": 5.119, "c": 8.338}, "sites": [["Lu", "4f", "1/3", "2/3", 0.0631], ["Fe", "2a", 0, 0, 0], ["Fe", "6h", 0.8359, 0.6718, 0.25]], "relaxed_in": "r²SCAN", "starting_structure": "a calculated one from the Materials Project"}, "values": {"log_moment_slope_with_log_volume": 0.89, "hydrostatic_bulk_modulus_GPa": 93.5}, "ground_state": {"method": "r²SCAN", "program": "dft", "energy_above_hull_meV_per_atom": 20, "magnetic_order": "ferromagnetic"}, "notes_on_the_results": {"notes": ["With 2% less and more volume (steps of 0.02 in ln V), and the shape and atoms relaxed, in the same magnetic order, the pressure changes by +1.96 and −1.78 GPa, which is a bulk modulus of 93.5 GPa. Each 1% of volume changes a by 0.31% and c by 0.37%.", "The integral of the spin density's size, which is 2.13 μB per atom, changes by −1.79% when squeezed and by +1.75% when stretched, so d ln m/d ln V is 0.89. The net moment changes by −0.072 and +0.072 μB per formula unit.", "The remaining notes are on the crystal's structure and ground state.", "Another structure of this formula, one from the Materials Project in space group Fd-3m, lies 15 meV per atom below the crystal."]}, "run_times": {"this_property": ["r²SCAN relaxation in a fixed cell, 7 runs (12 atoms, 600 k-points, spin-polarised, 3 steps): 17 to 44 s each on 16 vCPUs, summing to 3.7 min."]}}